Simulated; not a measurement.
{"formula": "SrCuZn3", "space_group": "Cmcm", "property": "electric field gradients and quadrupole couplings", "method": {"name": "r²SCAN", "program": "dft", "known_error": "In our tests on 74 crystals, 83 quadrupole couplings of various elements lay typically 10% from the measured ones, and within 25% four times in five, though small ones can be far off."}, "notes": ["The gradients are for atoms at rest. Vzz is the tensor's principal value of largest size. A coupling is the size of eQVzz/h, for the isotope's tabulated quadrupole moment Q (Stone, IAEA, INDC(NDS)-0833, 2021). A site's number counts its element's sites in the structure's order."], "caution": "Some of these results are doubtful; see the notes after them.", "values": {"sites": {"Sr": {"Vzz_1e21_V_per_m2": 2.29, "asymmetry": 0.5, "isotope": "87Sr", "quadrupole_coupling_size_MHz": 16.9, "highest_NQR_line_MHz": 2.75}, "Cu": {"Vzz_1e21_V_per_m2": 1.77, "asymmetry": 0.51, "Vzz_axis": "along a", "isotope": "63Cu", "quadrupole_coupling_size_MHz": 9.44, "highest_NQR_line_MHz": 4.92}, "Zn1": {"Vzz_1e21_V_per_m2": 1.65, "asymmetry": 0.21, "isotope": "67Zn", "quadrupole_coupling_size_MHz": 4.86, "highest_NQR_line_MHz": 1.44}, "Zn2": {"Vzz_1e21_V_per_m2": 2.97, "asymmetry": 0.25, "isotope": "67Zn", "quadrupole_coupling_size_MHz": 8.75, "highest_NQR_line_MHz": 2.59}}}, "structure": {"cell": {"a": 6.264, "b": 10.051, "c": 6.165}, "sites": [["Sr", "4c", 0, 0.2377, 0.25], ["Cu", "4c", 0, 0.6402, 0.25], ["Zn", "4c", 0, 0.8865, 0.25], ["Zn", "8e", 0.2834, 0, 0]], "relaxed_in": "r²SCAN", "starting_structure": "a calculated one from the Alexandria database"}, "ground_state": {"method": "r²SCAN", "program": "dft", "energy_above_hull_meV_per_atom": 43, "magnetic_order": "none"}, "notes_on_the_results": {"notes": ["By Löwdin's projections, Cu's d orbitals hold 9.81 electrons, and dxy + dx²−y² − (dxz + dyz)/2 − dz² is 0.00, with z along the axis of Vzz. These counts move charge from anions to cations, so they compare only between sites with like neighbours, and to about 0.03 electron. A positive imbalance makes Vzz more positive, but uneven p orbitals, which aren't counted, often outweigh it.", "At Sr, Zn1 and Zn2, a coarser mesh of k-points may change the gradient by up to a quarter, or by 0.04 × 10²¹ V/m² where it is small."]}, "run_times": {"this_property": ["r²SCAN single point with electric field gradients, 2 runs (10 atoms): 19 s (1,024 k-points) and 29 s (2,156 k-points) on 16 vCPUs (AMD EPYC).", "r²SCAN single point (10 atoms, 480 k-points): 47 s on 4 vCPUs (AMD EPYC).", "Together these used 16 vCPU-minutes."]}}